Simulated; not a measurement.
{"material": "amorphous Al₅₃B₄₇ oxide", "family": "silicate glasses and oxynitrides", "design": {"base": "Al", "second": "B", "second_percent": 47, "third": null, "third_percent": 0, "fourth": null, "fourth_percent": 0, "nitrogen": 0}, "nominal_atomic_percent": {"Al": 21.2, "B": 18.8, "O": 60.0}, "method": "One cell of this glass, which learned potentials quenched from the melt and DFT then relaxed. One cell's values scatter about the glass's. Springs kept the hot anions from pairing. So fast a quench leaves more disorder than a real glass has, and the composition may really crystallise or unmix. VASP then calculated the cells in r²SCAN+rVV10 at one k-point, without spin. A cell counts as relaxed if no force is over 0.15 eV/Å. A learned potential proposes how the ions follow a strain or a field, and directions in which it slides are pinned. That can leave one cell's modulus a fifth too high. The moduli are Voigt's averages, an upper bound. Neighbours are counted within 1.32 times the cation's usual distance to its three nearest anions, and their means are over the cations. The mean bond length averages each kind of bond's median. The formation energy is from the elements' crystals and molecules, whose runs had their own cutoff and k-meshes, with no correction. The electrons' responses are plain r²SCAN's. The spectrum is of independent electrons on a finer mesh, with the empty bands raised by HSE06's shift. Tauc's line is fitted where α is 30,000 to 200,000 per cm, and no gap is given where it ends well below the cells' lowest transitions. The index is at 633 nm, from ε∞ in a finite field, with that spectrum's dispersion.", "check_against_measurements": {"summary": "Against measurements on dense films and bulk glasses of oxides and oxynitrides, this method's mean error, and its root-mean-square error in a change, were: density 1% low and 5% (45 cases); Young's modulus 18% low and 21% (29 cases); index 1% high and 3% (34 cases); dielectric constant κ 3% low and 37% (76 cases); Tauc gap 13% low and 23% (31 cases, and 1 with no value). Over amorphous materials of all sorts, they were 1% high and 2% for 50 bond lengths, and 1% high and 13% for 53 coordination numbers. No formation energy or thermal conductivity was compared.", "properties": {"density": {"bar": "met", "least_change_taken_as_resolved": "12%"}, "Young's modulus": {"bar": "missed, with an error in a change of 21% (23% among films), against a bar of 11% and 64% for predicting no change", "least_change_taken_as_resolved": "26%"}, "refractive index": {"bar": "missed, with an error in a change of 4.1% among films, against a bar of 3.5% and 19% for predicting no change", "least_change_taken_as_resolved": "7%"}, "dielectric constant κ": {"bar": "missed, with an error in a change of 37% (45% among films), against a bar of 15% and 90% for predicting no change", "least_change_taken_as_resolved": "57%"}, "Tauc gap": {"bar": "missed, with an error in a change of 23%, against a bar of 9% and 39% for predicting no change", "least_change_taken_as_resolved": "26%"}, "mean bond length": {"bar": "missed, with an error in a change of 2.7% among films, against a bar of 2% and 22% for predicting no change", "least_change_taken_as_resolved": "4%"}, "mean coordination number": {"bar": "missed, with an error in a change of 13% (15% among films), against a bar of 10% and 69% for predicting no change", "least_change_taken_as_resolved": "17%"}}}, "atoms_in_the_cell": {"Al": 21, "B": 19, "O": 60}, "density_g_per_cm3": 2.631, "youngs_modulus_gpa": 99.609, "mean_coordination": 3.875, "mean_bond_length_angstrom": 1.653, "formation_energy_ev_per_atom": -2.876, "bulk_modulus_gpa": 83.326, "shear_modulus_gpa": 38.289, "failures": [], "structure_from_the_learned_potential": {"cubic_cell_side_angstrom": 10.314, "positions_angstrom": {"Al": [[4.023, 4.856, 2.682], [7.892, 2.244, 2.758], [5.517, 2.603, 0.961], [6.34, 5.948, 3.889], [5.11, 3.324, 7.797], [2.127, 9.079, 4.146], [10.119, 8.486, 5.815], [1.396, 9.064, 8.548], [3.647, 7.59, 2.299], [4.96, 8.76, 4.976], [1.117, 9.176, 0.941], [7.583, 10.081, 4.687], [9.073, 2.995, 8.214], [6.134, 7.401, 0.616], [0.836, 2.028, 1.892], [10.095, 5.423, 0.149], [9.501, 0.2, 8.59], [7.531, 2.932, 5.885], [9.334, 5.205, 5.567], [9.792, 9.821, 2.91], [4.241, 9.927, 0.539]], "B": [[4.119, 9.287, 7.653], [3.002, 5.41, 7.549], [1.376, 1.676, 7.436], [1.936, 6.567, 9.3], [4.83, 3.458, 5.095], [7.4, 7.311, 5.685], [6.74, 6.902, 8.212], [2.921, 1.51, 5.319], [9.185, 2.654, 0.243], [4.958, 0.83, 8.922], [2.02, 1.215, 9.905], [1.786, 5.383, 2.127], [7.022, 4.777, 1.533], [6.145, 4.896, 9.525], [8.701, 7.727, 1.209], [1.332, 6.67, 6.074], [1.15, 3.931, 3.856], [7.494, 0.979, 7.298], [5.489, 0.429, 2.884]], "O": [[4.889, 1.606, 7.867], [1.205, 2.665, 3.429], [0.304, 9.437, 4.377], [2.119, 1.239, 8.516], [7.436, 8.103, 1.538], [7.422, 1.015, 5.911], [2.093, 8.556, 2.319], [7.113, 3.422, 1.361], [4.65, 9.798, 8.899], [5.043, 6.374, 2.646], [5.919, 10.024, 4.045], [6.407, 5.514, 0.446], [0.595, 5.067, 1.648], [5.01, 4.515, 4.228], [8.441, 0.511, 3.345], [4.963, 9.222, 6.623], [5.149, 1.155, 10.265], [8.929, 1.662, 9.698], [6.393, 5.498, 8.34], [9.758, 8.485, 1.726], [6.138, 7.436, 4.942], [2.842, 6.06, 1.601], [6.468, 7.685, 9.244], [4.582, 8.216, 0.876], [1.95, 1.906, 6.251], [5.666, 3.632, 9.505], [2.901, 0.291, 4.766], [1.699, 7.832, 9.851], [7.885, 3.129, 4.226], [3.094, 6.322, 8.599], [4.399, 0.051, 2.244], [7.462, 2.318, 7.722], [3.882, 2.494, 4.964], [7.857, 6.041, 5.064], [7.342, 7.3, 7.083], [3.725, 4.294, 7.514], [3.696, 8.16, 4.017], [2.554, 0.038, 0.168], [8.825, 3.993, 6.738], [0.657, 0.328, 1.978], [8.96, 6.682, 0.384], [1.543, 2.243, 0.301], [9.392, 2.518, 1.601], [2.154, 5.685, 6.49], [0.273, 9.824, 9.749], [8.303, 8.546, 5.28], [7.867, 10.261, 8.022], [2.826, 9.0, 7.619], [6.227, 1.497, 2.402], [7.421, 5.408, 2.6], [0.055, 9.311, 7.372], [10.23, 6.622, 6.234], [2.229, 4.796, 3.35], [0.228, 4.53, 4.573], [5.798, 3.412, 6.119], [10.298, 1.763, 7.654], [1.633, 7.857, 5.515], [0.961, 5.646, 9.241], [9.286, 3.892, 9.841], [4.289, 3.538, 1.653]]}}, "structure_relaxed_by_dft": {"cubic_cell_side_angstrom": 10.302, "positions_angstrom": {"Al": [[4.026, 4.857, 2.661], [7.88, 2.241, 2.754], [5.515, 2.593, 0.946], [6.341, 5.936, 3.878], [5.122, 3.299, 7.779], [2.123, 9.07, 4.132], [10.103, 8.478, 5.803], [1.364, 9.027, 8.535], [3.635, 7.582, 2.292], [4.948, 8.748, 4.965], [1.12, 9.181, 0.937], [7.571, 10.073, 4.686], [9.063, 3.001, 8.211], [6.095, 7.367, 0.628], [0.831, 2.034, 1.908], [10.08, 5.428, 0.139], [9.487, 0.215, 8.582], [7.533, 2.93, 5.878], [9.33, 5.205, 5.572], [9.773, 9.812, 2.904], [4.232, 9.916, 0.537]], "B": [[4.098, 9.259, 7.648], [3.027, 5.395, 7.556], [1.383, 1.69, 7.433], [1.959, 6.548, 9.307], [4.83, 3.456, 5.074], [7.388, 7.302, 5.676], [6.716, 6.878, 8.198], [2.912, 1.516, 5.3], [9.162, 2.655, 0.254], [4.967, 0.809, 8.905], [2.026, 1.241, 9.909], [1.779, 5.388, 2.116], [7.026, 4.764, 1.528], [6.152, 4.87, 9.508], [8.679, 7.729, 1.185], [1.336, 6.66, 6.072], [1.169, 3.944, 3.87], [7.469, 0.978, 7.305], [5.473, 0.431, 2.885]], "O": [[4.909, 1.581, 7.845], [1.21, 2.675, 3.442], [0.298, 9.434, 4.369], [2.133, 1.286, 8.52], [7.406, 8.074, 1.536], [7.422, 1.014, 5.912], [2.078, 8.537, 2.315], [7.114, 3.404, 1.353], [4.637, 9.768, 8.895], [5.051, 6.372, 2.615], [5.903, 10.018, 4.05], [6.401, 5.494, 0.442], [0.579, 5.083, 1.65], [5.012, 4.521, 4.211], [8.423, 0.513, 3.339], [4.943, 9.185, 6.616], [5.16, 1.142, 10.251], [8.91, 1.661, 9.698], [6.413, 5.457, 8.316], [9.733, 8.494, 1.707], [6.128, 7.428, 4.922], [2.839, 6.058, 1.583], [6.397, 7.637, 9.236], [4.557, 8.208, 0.871], [1.95, 1.911, 6.241], [5.666, 3.604, 9.497], [2.897, 0.287, 4.756], [1.683, 7.818, 9.843], [7.883, 3.125, 4.222], [3.126, 6.305, 8.614], [4.383, 0.052, 2.243], [7.449, 2.328, 7.718], [3.869, 2.504, 4.942], [7.854, 6.031, 5.06], [7.32, 7.299, 7.075], [3.739, 4.271, 7.504], [3.689, 8.137, 4.007], [2.55, 0.055, 0.182], [8.833, 3.984, 6.73], [0.658, 0.336, 1.985], [8.958, 6.702, 0.337], [1.539, 2.263, 0.325], [9.381, 2.511, 1.614], [2.172, 5.699, 6.506], [0.285, 9.834, 9.733], [8.291, 8.537, 5.271], [7.842, 10.253, 8.037], [2.798, 9.0, 7.62], [6.218, 1.494, 2.399], [7.428, 5.398, 2.594], [0.04, 9.304, 7.359], [10.215, 6.62, 6.258], [2.244, 4.799, 3.34], [0.259, 4.566, 4.587], [5.798, 3.401, 6.099], [10.286, 1.762, 7.655], [1.621, 7.84, 5.483], [0.989, 5.614, 9.24], [9.272, 3.895, 9.837], [4.291, 3.528, 1.647]]}}, "run_times": ["melt and quench on the learned potential PET-MAD-S 1.6 (with VASP's single points, to correct its pressure), 5 runs (100 atoms): 6,169 to 6,778 s each on 4 vCPUs (AMD EPYC).", "r²SCAN+rVV10 relaxation in VASP, 6 runs (100 atoms): 198 to 457 s each on 16 vCPUs (AMD EPYC, Intel Xeon).", "r²SCAN response to a field in VASP, 4 runs (100 atoms): 452 to 1,202 s each on 16 vCPUs (AMD EPYC, Intel Xeon).", "r²SCAN+rVV10 force constants in VASP, 4 runs (100 atoms): 492 to 519 s each on 16 vCPUs (AMD EPYC).", "r²SCAN+rVV10 elastic constants in VASP, 6 runs (100 atoms): 576 to 943 s each on 16 vCPUs (AMD EPYC, Intel Xeon).", "HSE06 levels in VASP, 4 runs (100 atoms): 79 to 107 s each on 16 vCPUs (AMD EPYC, Intel Xeon).", "r²SCAN optical spectrum in VASP, 4 runs (100 atoms): 227 to 477 s each on 16 vCPUs (AMD EPYC, Intel Xeon).", "melt and quench on the learned potential PET-MAD-S 1.6 (100 atoms): 5,126 s on 4 vCPUs (Intel Xeon)."]}